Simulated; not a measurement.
{"formula": "Hf3ZrSn2C2", "space_group": "P3m1", "property": "orbital make-up of the electronic states", "method": {"name": "r²SCAN, with Löwdin's projections of the states", "program": "our DFT code", "known_error": "In our tests on 61 crystals, our DFT code and VASP agreed within 0.05 eV on a centre and 1 point on a share nine times in ten, but another choice of orbitals often changes a share by 10 to 60% of itself, and typically moves a centre by 0.1 eV, or by 0.3 for an early metal's d and 0.7 for a metal's p."}, "notes": ["Our DFT code projects the states on free atoms' orbitals, made orthogonal by Löwdin's method, and our own script averages over energy, so counts and shares are approximate.", "A shell's centre is the mean energy of the middle 80% of its filled states, over all its element's atoms, and its marks are the means around their 10% and 90% points. Its count includes its share of the bonds, so a formally empty shell has one too.", "Energies are from the Fermi level, and states are counted down to −17 eV. A shell may have gaps between its marks, so its centre is a mean and needn't be a level. Weight in a distant band can pull a mark far out, and the centre too.", "Densities of states are of both spins, and are converged to about 5%, except beside narrow peaks and in dips. Those at the Fermi level are averaged over about 0.1 eV, so beside a steep edge they take in its tail.", "The rest of the states lies in shells that aren't named, such as most elements' outer s, or in no orbital, as between the atoms. Most metals' empty p shells aren't projected on, so their neighbours' counts and shares take in part of that weight.", "These states are calculated without spin–orbit coupling, which would split Hf 5d and Sn 5p."], "structure": {"cell": {"a": 3.339, "c": 14.501}, "sites": [["Hf", "1a", 0, 0, 0], ["Hf", "1a", 0, 0, 0.3286], ["Hf", "1b", "1/3", "2/3", 0.4974], ["Zr", "1b", "1/3", "2/3", 0.8286], ["Sn", "1a", 0, 0, 0.6618], ["Sn", "1b", "1/3", "2/3", 0.1645], ["C", "1c", "2/3", "1/3", 0.4128], ["C", "1c", "2/3", "1/3", 0.9178]], "relaxed_in": "r²SCAN", "starting_structure": "a calculated one from the Open Quantum Materials Database"}, "values": {"filled_shells": {"Hf 5d": {"electrons_per_atom": 3.0, "centre_eV": null, "lower_mark_eV": null, "upper_mark_eV": -0.7}, "Zr 4d": {"electrons_per_atom": 3.0, "centre_eV": -2.85, "lower_mark_eV": null, "upper_mark_eV": -0.6}, "Sn 5s": {"electrons_per_atom": 1.4, "centre_eV": -7.84, "lower_mark_eV": -10.2, "upper_mark_eV": -3.7}, "Sn 5p": {"electrons_per_atom": 2.8, "centre_eV": -3.31, "lower_mark_eV": null, "upper_mark_eV": -1.4}, "C 2p": {"electrons_per_atom": 3.3, "centre_eV": -3.83, "lower_mark_eV": -5.4, "upper_mark_eV": -2.7}}, "states_at_the_fermi_level_per_eV_per_atom": 0.37, "mean_states_per_eV_per_atom_in_ranges_from_the_fermi_level": {"−1.5 to 0 eV": 0.28, "−0.3 to 0 eV": 0.3, "0 to 0.3 eV": 0.38, "0 to 1.5 eV": 0.45}, "shares_at_the_fermi_level_percent": {"Hf 5d": 51, "Zr 4d": 22, "Sn 5p": 15, "C 2p": 4, "Sn 5s": 2, "the rest": 7}, "states_at_the_fermi_level_per_eV_per_atom_of_its_element": {"Hf 5d": 0.5, "Zr 4d": 0.65, "Sn 5s": 0.023, "Sn 5p": 0.22, "C 2p": 0.061}}, "ground_state": {"method": "r²SCAN", "program": "our DFT code", "energy_above_hull_meV_per_atom": 14, "magnetic_order": "none"}, "notes_on_the_results": {"notes": ["Part of Hf 5d lies far down, among the s bands, which pull its lower mark down to −8.6 eV, and can pull its centre too, which comes out at −3.27 eV, so neither is given as a value.", "Part of Zr 4d lies far down, among the s bands, which pull its lower mark down to −7.6 eV, so that isn't given as a value.", "Part of Sn 5p lies far down, among the s bands, which pull its lower mark down to −7.4 eV, so that isn't given as a value.", "Within 1.5 eV of the Fermi level the density of states, per eV and atom and averaged over about 0.1 eV, is highest (0.63) at the upper end of that range. Within 1.5 eV of the Fermi level it is lowest (0.24) at −0.95 eV."]}, "run_times": {"this_property": ["Our DFT code, r²SCAN single point with density of states (8 atoms, 432 k-points, 2,645-point k-mesh for the density of states): 31 s on 16 vCPUs (AMD EPYC)."]}}